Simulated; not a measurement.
{"formula": "BaIn2Al", "space_group": "Cmcm", "property": "optical response and colour of a metal", "method": {"name": "r²SCAN", "program": "dft", "known_error": "In our tests on 21 metals, its reflectance near 633 nm missed the measured one by 4 percentage points in the median, but by 19 to 28 in copper, TiN and AuAl₂, and in an earlier test by 38 in VN."}, "notes": ["The spectrum is that of independent particles, without local fields or spin–orbit coupling. The free electrons' damping isn't calculated, but taken as 0.1 eV. The transitions between bands are smeared by 0.1 eV, and their lifetimes, which would smooth peaks and dips, are left out.", "A reflectance is a flat surface's at normal incidence, and the colour is that of its mirror reflection in daylight. They and ε are means over polarisations. The film is free-standing and has that mean ε, and the sunlight is AM1.5G. The sphere is far smaller than the wavelength, and a value for a range is a mean over photon energy.", "The lowest plasmon is taken as the first energy at which ε₁ rises through zero with an ε₂ under 2, or under 5 if that zero is sharp. The strongest peak of energy loss can lie far higher. Over 8 eV ε₁ often grazes zero, so the plasmon can be many eV wide, and another zero could have counted. Its energy hasn't been tested against measurement."], "structure": {"cell": {"a": 4.572, "b": 13.208, "c": 7.855}, "sites": [["Ba", "4c", 0, 0.0597, 0.25], ["In", "8f", 0, 0.3472, 0.0554], ["Al", "4c", 0, 0.7796, 0.25]], "relaxed_in": "r²SCAN", "starting_structure": "a calculated one from the Alexandria database"}, "values": {"unscreened_plasma_energy_of_free_electrons_eV": 3.79, "least_unscreened_plasma_energy_over_polarisations_eV": 2.93, "polarisation_of_plasmon_and_onset": "along c", "lowest_plasmon_eV": 10.32, "interband_onset_eV": null, "reflectance_percent": {"450 nm": 62, "550 nm": 60, "633 nm": 59, "650 nm": 58}, "permittivity_at_633_nm": {"ε1": 0.54, "ε2": 28}, "interband_ε2": {"0.5 eV": 35, "0.75 eV": 35, "1 eV": 34, "1.25 eV": 26, "1.5 eV": 25, "2 eV": 28, "3 eV": 17, "5 eV": 3.7}, "colour_CIELAB": {"L*": 82, "a*": 0, "b*": -2, "C*": 2}, "sunlight_absorbed_by_an_opaque_piece_percent": 40, "daylight_through_a_10_nm_film_percent": 16, "width_of_hyperbolic_range_eV": 0.0, "absorption_of_a_small_sphere_in_water_um2_per_um3": {"400 to 700 nm": 11, "700 to 1350 nm": 4.7}, "mean_interband_ε2_from_800_to_2500_nm": 31}, "ground_state": {"method": "r²SCAN", "program": "dft", "energy_above_hull_meV_per_atom": 99, "magnetic_order": "none"}, "notes_on_the_results": {"notes": ["The free electrons' plasma energy is 3.79 eV (3.5 along a, 2.9 along b and 4.7 along c). The plasmon is given for light polarised along c, where the crystal conducts best. That polarisation's ε₁ first rises through zero at 1.33 eV, but with an ε₂ of 31 that is too damped to count as a plasmon. The lowest zero that is sharp, or has little loss, is the plasmon at 10.32 eV.", "Up to 8 eV, the mean ε₂ of the transitions between bands has a local peak of 29 at 1.8 eV. For light polarised along c, the ε₂ of the transitions between bands is already over 1 at 0.3 eV, the lowest energy that is looked at, so no onset is given. A clear window, in which it stays under 1 just above the plasmon, is looked for only where the plasmon lies under 5 eV.", "At 633 nm, by axis, ε is 6.6 + 31i along a, 3.2 + 21i along b and −8.2 + 32i along c. Depending on the polarisation, it reflects 58% along a, 52% along b and 66% along c, a contrast of 13 points by the unrounded values.", "The absorption of a small sphere of it in water has no strong, clear peak between 0.5 and 5 eV, but rises to 139 μm² per μm³ by 5 eV. The sphere's plasmon needs ε₁ near −3.5 and a small ε₂.", "From 1.65 eV to 2.81 eV, ε₁ is negative for one polarisation and positive for another, and that is the widest of several such stretches. But to count as hyperbolic it has to be larger in size than ε₂ in both, and no such range is 0.05 eV wide. Within that stretch it comes nearest at 1.93 eV, where ε is 7.3 + 30i along a, 3.5 + 21i along b and −7.9 + 33i along c."]}, "run_times": {"this_property": ["r²SCAN single point with independent-particle optics (8 atoms, 240 k-points, 60-point k-mesh for the optics, 115 bands, k·p interpolation between the k-points): 3.5 min on 4 vCPUs (Intel Xeon)."]}}